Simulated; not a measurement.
{"formula": "Rb2WSe4", "space_group": "Pnma", "property": "effective masses", "method": {"name": "r²SCAN+rVV10 without spin–orbit coupling or phonons, as the bare bands' conductivity masses, averaged over each edge's carriers at 300 K", "program": "The DFT code and BoltzTraP2 26.3.1", "known_error": "In our tests against HSE06 with spin–orbit coupling, r²SCAN's mean masses were 8% off for the electrons of 12 semiconductors and 13% off for the holes of nine, which were mostly too light."}, "notes": ["A carrier's mass is the harmonic mean over directions.", "The distance to the next band is the least at one k-point, among the states within 0.1 eV of the edge.", "Spin–orbit coupling on its heavy atoms can change the masses markedly.", "The remaining notes are on the crystal's structure and ground state.", "The gap in r²SCAN+rVV10 is typically 20 to 30% too narrow, by our tests."], "values": {"electron_mass_mₑ": 1.0, "electron_masses_by_direction_mₑ": {"along b": 0.62, "along c": 1.4, "along a": 1.7}, "electron_density_of_states_mass_mₑ": 1.1, "effective_density_of_conduction_states_at_300_K_per_cm3": 2.8e+19, "conduction_bottom_at": "Γ", "distance_to_the_next_conduction_band_eV": 0.16, "hole_mass_mₑ": 1.3, "hole_masses_by_direction_mₑ": {"along b": 0.6, "along c": 2.1, "along a": 4.1}, "hole_density_of_states_mass_mₑ": 1.7, "effective_density_of_valence_states_at_300_K_per_cm3": 5.4e+19, "valence_top_at": "Γ", "distance_to_the_next_valence_band_eV": 0.0}, "structure": {"cell": {"a": 9.983, "b": 7.243, "c": 12.764}, "sites": [["Rb", "4c", 0.0455, 0.25, 0.1593], ["Rb", "4c", 0.3393, 0.25, 0.8883], ["W", "4c", 0.2493, 0.25, 0.5722], ["Se", "4c", 0.2139, 0.25, 0.3929], ["Se", "4c", 0.4775, 0.25, 0.612], ["Se", "8d", 0.1481, 0.5071, 0.644]], "relaxed_in": "r²SCAN+rVV10", "starting_structure": "a calculated one from the Materials Project"}, "ground_state": {"method": "r²SCAN+rVV10", "program": "dft", "energy_above_hull_meV_per_atom": 0, "magnetic_order": "none"}, "run_times": {"this_property": ["r²SCAN+rVV10 single point with band energies, 6 runs (28 atoms, 12 k-points): from 16 s (bands at 20 k-points) to 2.4 min (bands at 320 k-points) on 16 vCPUs (AMD EPYC), summing to 8.3 min.", "BoltzTraP2, band interpolation and Boltzmann transport (28 atoms, 13 bands, 305 irreducible k-points): 6 s on 4 vCPUs (Intel Xeon).", "Together these used 2.2 vCPU-hours."]}}